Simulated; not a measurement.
{"formula": "SrCu4Sn", "space_group": "F-43m", "property": "spin–orbit splittings at the band edges", "method": {"name": "r²SCAN with spin–orbit coupling", "program": "dft", "known_error": "In our tests on 11 semiconductors with no atom heavier than tellurium, r²SCAN's split-off energies were typically 5% under the measured ones (in Carrier and Wei, arXiv:cond-mat/0403409), while its gaps are usually too narrow, and its spin splittings have had only one test against measurement (Sakano et al., arXiv:1205.3005)."}, "notes": ["The bands, and so the gap, were made self-consistent with spin–orbit coupling, with no atom moved.", "Coordinates of k are in the reciprocal axes of the conventional cell.", "The remaining notes are on the crystal's structure and ground state.", "In an intermetallic compound, boride, carbide or silicide of a transition metal, the gap in r²SCAN can be too wide as well as too narrow."], "caution": "Some of these results are doubtful; see the notes after them.", "values": {"r²SCAN_gap_without_the_coupling_eV": 0.17, "r²SCAN_gap_with_the_coupling_eV": 0.18, "valence_top_at": "W", "conduction_bottom_at": "near k = (0.99, 0.01, 0.01)", "valence_spin_splitting_meV": 6, "conduction_spin_splitting_meV": 4, "conduction_spin_splitting_coefficient_α_eV_Å": 0.33}, "structure": {"cell": {"a": 7.355}, "sites": [["Sr", "4a", 0, 0, 0], ["Cu", "16e", 0.6244, 0.6244, 0.6244], ["Sn", "4c", 0.25, 0.25, 0.25]], "relaxed_in": "r²SCAN", "starting_structure": "a calculated one from the Alexandria database"}, "ground_state": {"method": "r²SCAN", "program": "dft", "energy_above_hull_meV_per_atom": 172, "magnetic_order": "none"}, "notes_on_the_results": {"notes": ["r²SCAN's gap with the coupling, 0.18 eV, is well under HSE06's with spin–orbit coupling, 0.38, which can make the spin splittings many times too large.", "Without the coupling, neither edge is a threefold level that lies clear of the other bands, so no split-off energy is given.", "Spins at the valence edge: the band's two branches lie 6.4 meV apart. The edge is a valley away from the k-points at which time reversal makes them meet, so it has no linear coefficient.", "Spins at the conduction edge: the band's two branches lie 4.1 meV apart. The edge lies 0.008 Å⁻¹ from X, where time reversal makes them meet, and under 1 meV lower than the band there. Near X they part by 2αk, with a linear coefficient α of 0.33 eV Å across [1 0 0] and next to nothing along it. The spins turn the opposite way to k as k goes round the point, in Dresselhaus's pattern. Their component along any one axis makes up at most 50% of their squared length, with each direction of k weighted by its splitting squared. The points that are equivalent to it, or nearly, have other axes, and over them all the share is 33%. Rashba's pattern makes up 0% of the spins' squared length, with the same weights."]}, "run_times": {"this_property": ["r²SCAN+SOC single point with band energies (6 atoms, 5×5×5 k-mesh, with a search for the band edges over many further k-points): 10 s on 16 vCPUs (AMD EPYC)."]}}